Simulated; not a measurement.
{"formula": "C9H5ClFNO2S", "space_group": "P2_1/c", "property": "Bader charges", "method": {"name": "r²SCAN+rVV10, with Bader's analysis of the density", "program": "our DFT code", "known_error": "In our tests on over 100 crystals, our DFT code's and VASP's mean charges of an element differed by 0.01 e in the median, and by about 0.3 e at most, in perchlorates, where our DFT code's match a calculation with all the electrons."}, "notes": ["Sites are numbered by element in the order of the structure's list, and are given only where an element's atoms differ by 0.05 e or more.", "A Bader charge is not an oxidation state: in a salt it's usually smaller, and in an alloy it also counts how the atoms share the space.", "Our own script averages the atoms' charges, and gives any maximum of the density on a bond between two like atoms of a non-metal or metalloid to those atoms.", "The remaining notes are on the crystal's structure and ground state.", "In a crystal of molecules, the gap in r²SCAN+rVV10 was typically 35 to 45% narrower than by G₀W₀ in our tests."], "structure": {"cell": {"a": 7.55, "b": 15.385, "c": 10.117, "beta": 131.22}, "sites": [["C", "4e", -0.0193, 0.1395, 0.2598], ["C", "4e", 0.052, 0.004, 0.1851], ["C", "4e", 0.0992, 0.5584, 0.3243], ["C", "4e", 0.21, 0.1653, 0.3516], ["C", "4e", 0.2629, 0.5713, 0.0699], ["C", "4e", 0.285, 0.03, 0.2722], ["C", "4e", 0.3702, 0.113, 0.3564], ["C", "4e", 0.3964, 0.6309, 0.0676], ["C", "4e", 0.4364, 0.5264, 0.7769], ["H", "4e", -0.0031, 0.5602, 0.6263], ["H", "4e", 0.137, 0.6816, 0.2436], ["H", "4e", 0.0823, 0.5871, 0.0066], ["H", "4e", 0.2784, 0.5389, 0.3915], ["H", "4e", 0.3698, 0.5899, 0.7148], ["O", "4e", 0.095, 0.21, 0.9587], ["O", "4e", 0.4836, 0.7493, 0.3517], ["N", "4e", 0.3448, 0.0075, 0.6466], ["S", "4e", 0.29, 0.2394, 0.9766], ["Cl", "4e", 0.3214, 0.1487, 0.8425], ["F", "4e", 0.2975, 0.7076, 0.992]], "relaxed_in": "r²SCAN+rVV10", "starting_structure": "a measured one from the Crystallography Open Database"}, "values": {"mean_charges_e": {"C": 0.18, "H": 0.11, "O": -1.33, "N": -1.29, "S": 2.76, "Cl": -0.26, "F": -0.68}, "charges_of_unlike_sites_e": {"C1": 0.01, "C2": -0.03, "C3": 0.01, "C4": -0.18, "C5": 0.58, "C6": -0.01, "C7": 0.03, "C8": 0.55, "C9": 0.62, "H1": 0.11, "H2": 0.15, "H3": 0.11, "H4": 0.08, "H5": 0.09}, "mean_basin_volumes_Å3": {"C": 9.7, "H": 5.9, "O": 18.2, "N": 15.7, "S": 6.9, "Cl": 28.3, "F": 14.9}}, "ground_state": {"method": "r²SCAN+rVV10", "program": "our DFT code", "energy_above_hull_meV_per_atom": 338, "magnetic_order": "none"}, "notes_on_the_results": {"notes": ["The remaining notes are on the crystal's structure and ground state.", "Its volume ends 8% smaller than in the measured structure from which it began. The calculation leaves out thermal and zero-point expansion."]}, "run_times": {"this_property": ["Our DFT code, r²SCAN+rVV10 single point with Bader charges (80 atoms, 48 k-points): 96 s on 16 vCPUs (Intel Xeon)."]}}